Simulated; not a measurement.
{"formula": "Rb2CuBr4", "space_group": "P4/mmm", "property": "altermagnetism and spin splitting", "method": {"name": "r²SCAN+U+rVV10 (U = 3 eV on Cu)", "program": "dft", "known_error": "Its classing of a given order agreed with a second analysis for all 137 antiferromagnets in our tests, so it is as sure as the calculated order and structure."}, "notes": ["The remaining notes are on the crystal's structure and ground state.", "In our tests on five chlorides and bromides, the gap in r²SCAN with a U was up to 1.5 eV too narrow.", "r²SCAN+U+rVV10 can choose the wrong magnetic order, or give one to a crystal that really has none."], "values": {"is_altermagnet": false, "largest_spin_moment_within_a_sphere_μB": 0.45}, "structure": {"cell": {"a": 7.55, "c": 4.424}, "sites": [["Rb", "2e", 0, 0.5, 0.5], ["Cu", "1a", 0, 0, 0], ["Br", "4j", 0.2276, 0.2276, 0]], "relaxed_in": "r²SCAN+U+rVV10 (U = 3 eV on Cu)", "starting_structure": "a calculated one, made by putting other elements into a structure from the Materials Project or the Crystallography Open Database and relaxing it with the learned potential PET-OMat"}, "ground_state": {"method": "r²SCAN+U+rVV10", "program": "dft", "energy_above_hull_meV_per_atom": 19, "magnetic_order": "antiferromagnetic"}, "notes_on_the_results": {"notes": ["In the calculated order, spins are opposed in all of the Cu–Cu pairs at 4.42 Å. The real crystal's pattern can be another.", "It isn't an altermagnet, since a translation takes one spin's atoms to the other's, which makes the two spins' bands the same at every k-point. None of the orders that were searched is one.", "The remaining notes are on the crystal's structure and ground state.", "Another structure of this formula, one built by analogy in space group Cmce, lies 14 meV per atom below the crystal."]}}